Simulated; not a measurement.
{"material": "Ta3B2", "space_group": "P4/mbm (127)", "method": "Plane-wave PAW DFT in our DFT code, on a perfect, fully ordered crystal, which may really be disordered, or stable only at another pressure or temperature. The main method, r²SCAN, relaxed it at 0 K within its space group, and searched its primitive cell for a lower electronic or magnetic state. Its Fermi surface is in r²SCAN, PBEsol, LAK (the meta-GGA of Lebeda, Aschebrock and Kümmel), HSE06 and r²SCAN with spin–orbit coupling, all from that structure and any moments, with no further search. Spin–orbit coupling is left out unless it's named. The interpolated bands were cut into sheets at a row of energies, for a thermal mean at 295 K, and Chambers's formula was summed over the electrons' semiclassical orbits on them, without magnetic breakdown. Except in any section on phonons, the scattering isn't calculated. Every state is assumed to have either the same mean free path λ or the same relaxation time, whose size then cancels from the weak-field Hall coefficient. In r²SCAN, PBEsol, LAK, HSE06 and r²SCAN with spin–orbit coupling the sheets are the program's coarser ones, since the run with the usual ones failed. The Hall tensors for assumed scattering in r²SCAN, PBEsol, LAK, HSE06 and r²SCAN with spin–orbit coupling, at 295 K, and any bands' parts of them, come instead from further runs, in which our own code summed the weak-field limit of Chambers's formula over the sheets' triangles, with no orbits. Those sheets were cut at the usual accuracy, though in r²SCAN, PBEsol, LAK, HSE06 and r²SCAN with spin–orbit coupling without the program's optional refinement.", "definitions": "The Hall tensor R is that of E = (R B) × J, and is negative for electrons. Its mean is a third of its trace. The Hall density is 1/|eR|, from that mean, and counts the carriers only for a single round pocket. ρλ is the resistivity times an equal path, and its mean is that of the mean conductivity. The Hall mobility is the size of the mean R over the mean resistivity, so in an anisotropic metal it mixes directions. It's left out where the anisotropy is extreme, or puts it above the mobility for every choice of axes. The ballistic conductance is per area of the named plane. x lies along a, y in the plane of a and b, and z at right angles to both.", "tests": "Our tests, as shares of a Hall tensor's largest component (or of 0.5e-10 m³/C, if that is more), for assumed scattering: in the main method, finer meshes and sheets moved about 4,000 metals' tensors at 0 K by a median 0.3%, about one in 100 by over 10%, and the worst by 56%. Our own sum over the triangles stands in for the orbits where the usual sheets failed, where ρλ differs over tenfold between directions, or where the tensors at 0 and 295 K lie very far apart. In PBEsol, VASP with BoltzTraP2 repeated 131 cells of up to 8 atoms within a median 2.5% for equal paths and 5% for equal times, though a tenth were over about 20% off, and the worst 73%. The finer settings moved the mean transverse magnetoresistance at 100 T nm by a median 0.3% of itself and up to 20%, where it's over 0.001%. HSE06's k-mesh is twice as coarse as the others', and neither it nor the phonons' meshes were tested.", "lab_check": "Our Hall coefficients missed their lab check, which was fixed beforehand for equal paths. In 15 nonmagnetic compounds at room temperature, two of them silicides and none an aluminide, the main method's differed from the measured ones by a median 59%, with one sign wrong, and 5 of 14 elements' signs were wrong too. For equal times the compounds' differed by 57%, with no sign wrong. With the phonons' own scattering they differed by 39%, with no sign wrong, in the 14 that gave a value. Most of the measurements are of films or were read off figures, and three doubtful ones were left out. Other studies of three of our worst misses, which we looked for only afterwards, differ from those used by up to tenfold and lie nearer to ours, so these figures may overstate our errors up to twofold.", "series": ["The B–Ta system: Hall coefficients", "Crystals in P4/mbm with 4 B and 2+4 X in the primitive cell: Hall coefficients", "Crystals in P4/mbm with 2+4 Ta and 4 X in the primitive cell: Hall coefficients"], "doubts": ["Some of these results are doubtful; see the notes after them."], "with_the_phonons'_scattering": "Its phonons weren't calculated, so its stability is unchecked too.", "Hall_coefficient_at_295_K_for_assumed_scattering_1e-10_m3_C": {"r²SCAN": {"equal_mean_free_paths": {"field along a": 2.78, "field along c": 2.83, "mean": 2.8}, "equal_relaxation_times": {"field along a": 1.71, "field along c": 3.99, "mean": 2.47}}, "PBEsol": {"equal_mean_free_paths": {"field along a": 2.88, "field along c": 1.91, "mean": 2.55}, "equal_relaxation_times": {"field along a": 1.84, "field along c": 3.01, "mean": 2.23}}, "LAK": {"equal_mean_free_paths": {"field along a": 2.77, "field along c": 3.34, "mean": 2.96}, "equal_relaxation_times": {"field along a": 1.58, "field along c": 5.15, "mean": 2.77}}, "HSE06": {"equal_mean_free_paths": {"field along a": 2.77, "field along c": 3.27, "mean": 2.93}, "equal_relaxation_times": {"field along a": 1.63, "field along c": 5.17, "mean": 2.81}}, "r²SCAN with spin–orbit coupling": {"equal_mean_free_paths": {"field along a": 2.81, "field along c": 1.59, "mean": 2.4}, "equal_relaxation_times": {"field along a": 1.37, "field along c": 2.92, "mean": 1.89}}}, "its_mean_for_equal_paths": {"sign": "All 5 methods with a value have it positive, though they share that assumption.", "range_across_methods_1e-10_m3_C": 0.56, "as_percent_of_their_mean_size": 21.0}, "from_that_mean": {"r²SCAN": {"sign": "as of holes", "Hall_density_1e22_per_cm3": 2.23, "Hall_density_per_atom": 0.28, "Hall_mobility_for_each_nm_of_path_cm2_V_s": 1.85}, "PBEsol": {"sign": "as of holes", "Hall_density_1e22_per_cm3": 2.44, "Hall_density_per_atom": 0.307, "Hall_mobility_for_each_nm_of_path_cm2_V_s": 1.74}, "LAK": {"sign": "as of holes", "Hall_density_1e22_per_cm3": 2.11, "Hall_density_per_atom": 0.265, "Hall_mobility_for_each_nm_of_path_cm2_V_s": 1.92}, "HSE06": {"sign": "as of holes", "Hall_density_1e22_per_cm3": 2.13, "Hall_density_per_atom": 0.267, "Hall_mobility_for_each_nm_of_path_cm2_V_s": 1.88}, "r²SCAN with spin–orbit coupling": {"sign": "as of holes", "Hall_density_1e22_per_cm3": 2.6, "Hall_density_per_atom": 0.327, "Hall_mobility_for_each_nm_of_path_cm2_V_s": 1.55}}, "by_band_in_r²SCAN_for_equal_paths": {"about": "The bands near the Fermi level, upwards in energy, but for those with next to no part. Two that a screw axis sticks together on a face of the zone count as one.", "bands": [{"percent_of_the_conductivity": 21.9, "part_of_the_mean_Hall_coefficient_1e-10_m3_C": 2.01}, {"percent_of_the_conductivity": 78.1, "part_of_the_mean_Hall_coefficient_1e-10_m3_C": 0.79}]}, "magnetoresistance": {"about": "The rise of the resistivity in a field, in % and to no finer than 0.001, for equal paths. It depends only on the field times the path. A mean is over fields and currents along x, y and z. These values have no lab check.", "transverse_mean": {"r²SCAN": {"100 T nm": 1.7, "1000 T nm": 36.0}, "PBEsol": {"100 T nm": 1.7, "1000 T nm": 36.0}, "LAK": {"100 T nm": 1.6, "1000 T nm": 36.0}, "HSE06": {"100 T nm": 1.6, "1000 T nm": 36.0}, "r²SCAN with spin–orbit coupling": {"100 T nm": 1.4, "1000 T nm": 35.0}}, "longitudinal_mean": {"r²SCAN": {"100 T nm": 0.53, "1000 T nm": 7.2}, "PBEsol": {"100 T nm": 0.57, "1000 T nm": 7.6}, "LAK": {"100 T nm": 0.47, "1000 T nm": 6.8}, "HSE06": {"100 T nm": 0.49, "1000 T nm": 6.8}, "r²SCAN with spin–orbit coupling": {"100 T nm": 0.38, "1000 T nm": 6.2}}, "in_r²SCAN_at_100_T_nm": {"field along x": {"current along x": 0.65, "current along y": 1.4, "current along z": 2.4}, "field along y": {"current along x": 1.4, "current along y": 0.65, "current along z": 2.4}, "field along z": {"current along x": 1.3, "current along y": 1.3, "current along z": 0.29}}}, "Fermi_surface": {"r²SCAN": {"rho_lambda_1e-16_ohm_m2": {"along a": 18.0, "along c": 11.4, "mean": 15.1}, "mean_speed_1e5_m_s": 6.97, "ballistic_conductance_1e15_S_m2": {"(001)": 0.615, "(100)": 0.455, "(110)": 0.444, "(101)": 0.566, "(111)": 0.537}}, "PBEsol": {"rho_lambda_1e-16_ohm_m2": {"along a": 17.5, "along c": 11.1, "mean": 14.7}, "mean_speed_1e5_m_s": 6.65, "ballistic_conductance_1e15_S_m2": {"(001)": 0.63, "(100)": 0.467, "(110)": 0.454, "(101)": 0.58, "(111)": 0.552}}, "LAK": {"rho_lambda_1e-16_ohm_m2": {"along a": 18.3, "along c": 11.8, "mean": 15.4}, "mean_speed_1e5_m_s": 7.09, "ballistic_conductance_1e15_S_m2": {"(001)": 0.6, "(100)": 0.447, "(110)": 0.439, "(101)": 0.552, "(111)": 0.523}}, "HSE06": {"rho_lambda_1e-16_ohm_m2": {"along a": 18.7, "along c": 11.8, "mean": 15.6}, "mean_speed_1e5_m_s": 7.9, "ballistic_conductance_1e15_S_m2": {"(001)": 0.598, "(100)": 0.439, "(110)": 0.431, "(101)": 0.549, "(111)": 0.519}}, "r²SCAN with spin–orbit coupling": {"rho_lambda_1e-16_ohm_m2": {"along a": 18.9, "along c": 11.5, "mean": 15.5}, "mean_speed_1e5_m_s": 6.62, "ballistic_conductance_1e15_S_m2": {"(001)": 0.609, "(100)": 0.436, "(110)": 0.428, "(101)": 0.557, "(111)": 0.527}}}, "at_0_K": {"Hall_coefficient_1e-10_m3_C": {"r²SCAN": {"equal_mean_free_paths": {"field along a": 2.87, "field along c": 2.84, "mean": 2.86}, "equal_relaxation_times": {"field along a": 1.65, "field along c": 4.09, "mean": 2.46}}}, "largest_change_of_a_component_with_finer_meshes_and_sheets_in_r²SCAN": {"equal_mean_free_paths": {"1e-10_m3_C": 0.002, "percent_of_the_largest_component": 0.1}, "equal_relaxation_times": {"1e-10_m3_C": 0.002, "percent_of_the_largest_component": 0.1}}}, "copper_calculated_likewise": {"Hall_coefficient_at_295_K_1e-10_m3_C": {"with_the_phonons'_scattering": {"r²SCAN": -0.399, "PBEsol": -0.389, "RPBE": -0.477}, "equal_mean_free_paths": {"r²SCAN": -0.357, "PBEsol": -0.358, "LAK": -0.35, "HSE06": -0.375}, "equal_relaxation_times": {"r²SCAN": -0.452, "PBEsol": -0.453, "LAK": -0.444, "HSE06": -0.472}}, "transverse_magnetoresistance_at_100_T_nm_percent": {"r²SCAN": 0.027, "PBEsol": 0.027, "LAK": 0.027, "HSE06": 0.028}}, "structure_in_r²SCAN": {"conventional_cell": {"lengths_A": [6.1812, 6.1812, 3.287], "angles_deg": [90.0, 90.0, 90.0]}, "primitive_vectors_A": [[6.1812, 0.0, 0.0], [0.0, 6.1812, 0.0], [0.0, 0.0, 3.287]], "fractional_sites": [["Ta", 0.0, 0.0, 0.0], ["Ta", 0.5, 0.5, 0.0], ["Ta", 0.1771, 0.6771, 0.5], ["Ta", 0.8229, 0.3229, 0.5], ["Ta", 0.3229, 0.1771, 0.5], ["Ta", 0.6771, 0.8229, 0.5], ["B", 0.3916, 0.8916, 0.0], ["B", 0.6084, 0.1084, 0.0], ["B", 0.1084, 0.3916, 0.0], ["B", 0.8916, 0.6084, 0.0]]}, "notes_on_the_results": {"doubts": ["In HSE06 the program warned of a possible lower state, with a gap or unpaired spins, though true metals can get that warning too. None was searched for."]}, "run_times": ["r²SCAN relaxation of the crystal, with a search for lower electronic states, in our DFT code (10 atoms): 133 s on 32 vCPUs (AMD EPYC 9755).", "r²SCAN Fermi sheets at 295 K, with their orbits in a magnetic field, in our DFT code, in which at least one calculation stopped for want of memory: 35 s on 16 vCPUs (AMD EPYC).", "r²SCAN Fermi sheets at 295 K, with their orbits in a magnetic field, in our DFT code (10 atoms): 31 s on 16 vCPUs (AMD EPYC).", "r²SCAN Fermi sheets at 0 K, with their orbits in a magnetic field, in our DFT code, 2 runs (10 atoms): 38 to 91 s each on 16 vCPUs (AMD EPYC 9755, Intel Xeon).", "PBEsol Fermi sheets at 295 K, with their orbits in a magnetic field, in our DFT code, in which at least one calculation stopped for want of memory: 25 s on 16 vCPUs (AMD EPYC 9R45).", "PBEsol Fermi sheets at 295 K, with their orbits in a magnetic field, in our DFT code (10 atoms): 33 s on 16 vCPUs (AMD EPYC).", "LAK Fermi sheets at 295 K, with their orbits in a magnetic field, in our DFT code, in which at least one calculation stopped for want of memory: 71 s on 16 vCPUs (AMD EPYC 9755).", "LAK Fermi sheets at 295 K, with their orbits in a magnetic field, in our DFT code (10 atoms): 63 s on 16 vCPUs (Intel Xeon).", "HSE06 Fermi sheets at 295 K, with their orbits in a magnetic field, in our DFT code, in which at least one calculation stopped for want of memory: 148 s on 16 vCPUs (Intel Xeon).", "HSE06 Fermi sheets at 295 K, with their orbits in a magnetic field, in our DFT code (10 atoms): 45 s on 16 vCPUs (Intel Xeon).", "r²SCAN with spin–orbit coupling Fermi sheets at 295 K, with their orbits in a magnetic field, in our DFT code, in which at least one calculation stopped for want of memory: 101 s on 16 vCPUs (AMD EPYC).", "r²SCAN with spin–orbit coupling Fermi sheets at 295 K, with their orbits in a magnetic field, in our DFT code (10 atoms): 127 s on 16 vCPUs (Intel Xeon).", "r²SCAN Fermi sheets at 295 K, for the sum over their triangles, in our DFT code (10 atoms): 45 s on 16 vCPUs (Intel Xeon).", "PBEsol Fermi sheets at 295 K, for the sum over their triangles, in our DFT code (10 atoms): 64 s on 16 vCPUs (Intel Xeon).", "LAK Fermi sheets at 295 K, for the sum over their triangles, in our DFT code (10 atoms): 29 s on 16 vCPUs (AMD EPYC).", "HSE06 Fermi sheets at 295 K, for the sum over their triangles, in our DFT code (10 atoms): 41 s on 16 vCPUs (AMD EPYC).", "r²SCAN with spin–orbit coupling Fermi sheets at 295 K, for the sum over their triangles, in our DFT code (10 atoms): 171 s on 16 vCPUs (Intel Xeon)."]}